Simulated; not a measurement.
{"formula": "BaV8O16", "space_group": "P-1", "property": "magnetic ordering temperature, exchange couplings and magnons", "method": {"name": "r²SCAN+U (U = 1 eV on V) fit to collinear orders' energies, with a classical Monte Carlo", "program": "The DFT code and UppASD 6.0.2", "known_error": "On oxides and fluorides with a U it was mostly too low, and came within a quarter of the measured ordering temperature for 7 of 9 in our first test but only 1 of 11 in a second, where it gave 0.1 to 2 times the measured one, and it was far too high for a ferromagnetic iodide."}, "notes": ["These values belong to the calculated collinear order, which may well not be the real one, and another order would have others.", "The couplings are from the energies of collinear orders, with the relaxed crystal held. 25 runs were made, in cells of up to 50 atoms. The k-meshes have 36 to 72 points.", "The model leaves out anisotropy, which can hold a collinear order against a small gain.", "The Curie–Weiss temperature is much rougher than an ordering temperature, and can have the wrong sign where couplings compete.", "A coupling's neighbours are the number of such pairs that an atom of its first site has, on average.", "With a U the couplings and magnons may still be too strong. Classical spins order too low, which can hide that in the temperature.", "An element's sites are numbered as they come in the structure.", "The remaining notes are on the crystal's structure and ground state.", "In our tests on oxides, the gap in r²SCAN with a U missed measured ones by 0.5 eV on average, and was about as often too wide as too narrow.", "r²SCAN+U can choose the wrong magnetic order, or give one to a crystal that really has none."], "caution": "The crystal's structure or ground state is in some doubt; see the notes after the results.", "structure": {"cell": {"a": 6.013, "b": 7.063, "c": 7.161, "alpha": 87.24, "beta": 78.24, "gamma": 77.89}, "sites": [["Ba", "1a", 0, 0, 0], ["V", "2i", 0.0845, 0.5021, 0.1793], ["V", "2i", 0.1723, 0.8153, 0.5005], ["V", "2i", 0.3361, 0.1856, 0.4884], ["V", "2i", 0.4202, 0.4881, 0.8209], ["O", "2i", 0.0229, 0.296, 0.6352], ["O", "2i", 0.1454, 0.0407, 0.3585], ["O", "2i", 0.1609, 0.6371, 0.7044], ["O", "2i", 0.1613, 0.3537, 0.9613], ["O", "2i", 0.3218, 0.644, 0.0525], ["O", "2i", 0.3266, 0.367, 0.3008], ["O", "2i", 0.348, 0.9557, 0.6388], ["O", "2i", 0.4794, 0.7009, 0.3798]], "relaxed_in": "r²SCAN+U (U = 1 eV on V)", "starting_structure": "a calculated one from the Alexandria database"}, "values": {"curie_temperature_K": null, "mean_field_temperature_K": null, "curie_weiss_temperature_K": 159, "model_keeps_the_order": false, "magnon_bandwidth_meV": null, "mean_spins_with_what_they_induce_μB": {"V1": 1.0, "V2": 1.0, "V3": 1.0, "V4": 2.0}, "chief_couplings": [{"pair": "V1–V4", "distance_Å": 2.92, "neighbours": 1, "J_meV": 9.3}, {"pair": "V1–V4", "distance_Å": 2.99, "neighbours": 1, "J_meV": 4.8}, {"pair": "V1–V4", "distance_Å": 3.02, "neighbours": 1, "J_meV": -11.7}, {"pair": "V4–V4", "distance_Å": 2.94, "neighbours": 1, "J_meV": 6.5}, {"pair": "V1–V1", "distance_Å": 2.95, "neighbours": 1, "J_meV": 2.9}, {"pair": "V3–V3", "distance_Å": 2.95, "neighbours": 1, "J_meV": 2.1}, {"pair": "V2–V2", "distance_Å": 2.97, "neighbours": 1, "J_meV": 0.8}, {"pair": "V2–V3", "distance_Å": 2.97, "neighbours": 1, "J_meV": 5.8}, {"pair": "V2–V3", "distance_Å": 2.97, "neighbours": 1, "J_meV": 1.6}, {"pair": "V2–V3", "distance_Å": 3.04, "neighbours": 1, "J_meV": 0.6}, {"pair": "V1–V3", "distance_Å": 3.41, "neighbours": 1, "J_meV": 5.7}, {"pair": "V1–V3", "distance_Å": 3.55, "neighbours": 1, "J_meV": 4.1}, {"pair": "V2–V4", "distance_Å": 3.44, "neighbours": 1, "J_meV": 11.4}, {"pair": "V2–V4", "distance_Å": 3.5, "neighbours": 1, "J_meV": 9.2}, {"pair": "V1–V2", "distance_Å": 3.46, "neighbours": 1, "J_meV": 4.2}, {"pair": "V1–V2", "distance_Å": 3.49, "neighbours": 1, "J_meV": 4.5}, {"pair": "V3–V4", "distance_Å": 3.46, "neighbours": 1, "J_meV": 16.5}, {"pair": "V3–V4", "distance_Å": 3.46, "neighbours": 1, "J_meV": 11.4}]}, "ground_state": {"method": "r²SCAN+U", "program": "dft", "energy_above_hull_meV_per_atom": 5, "magnetic_order": "ferromagnetic", "kind_of_order_is_decided_in_this_method": false}, "notes_on_the_results": {"notes": ["They are fitted to E = −Σ J e·e over pairs of unit vectors, so a positive J favours parallel spins. There are 18 couplings, out to 3.6 Å, which take in those of longer bonds. The fit misses the energies by 0.12 meV per spin, where those energies span 34 meV per spin.", "All of one atom's couplings add up to: V1 +23.8, V2 +38.1, V3 +47.9, V4 +57.3 meV.", "Cooled in UppASD, the model ends in a spiral with a period of about 17 Å, 0.61 meV per spin below this order. That gain is 2.8% of the cooled state's energy. In that state the V1–V4 pairs at 3.02 Å that are parallel in this order have a mean cosine of −0.46, and the V1–V2 pairs at 3.49 Å that are parallel in this order have a mean cosine of −0.15.", "In a classical Monte Carlo (UppASD) the cooled state orders at 70 K, against 190 K in mean field. Since that state isn't the collinear order that was calculated, neither of its temperatures is given as a value.", "With the same couplings, quantum spins that all had one S would have mean-field and Curie–Weiss temperatures (S + 1)/S times as large as these classical ones. But the model's moments differ in size, and if the real spins do too, no such factor holds.", "The remaining notes are on the crystal's structure and ground state.", "The magnetic order is undecided, since the lowest states are too close to rank with confidence.", "The gap depends on the order: in r²SCAN+U and on the same k-points, another state, with opposed spins and no net moment, has a gap that is 0.25 eV wider."]}, "run_times": {"this_property": ["r²SCAN+U single point, 25 runs (spin-polarised): from 35 s to 2.1 min (both of those: 25 atoms, 72 k-points) on 16 vCPUs, summing to 29 min.", "UppASD, classical Heisenberg Monte Carlo temperature scan with the model's ground state (8 spins and 32 couplings per cell, supercells of some thousands of spins): 20 s on 16 vCPUs (Intel Xeon).", "Together these used 7.9 vCPU-hours."]}}